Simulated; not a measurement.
{"formula": "Co2Al3", "space_group": "I4/mmm", "property": "phonon-limited electrical resistivity", "method": {"name": "Harmonic phonons and their coupling to each spin's electrons by linear response in PBEsol, without spin–orbit coupling, and then the Boltzmann equation with the spins held in the ground state's order, whose result our own script scales to the converged plasma energies", "program": "dft", "known_error": "It leaves out magnons and disorder of the spins, and in our tests it gave 0.24 to 0.79 times the measured resistivities of seven magnets that are ordered at 300 K, and Fe's current a polarisation of 21%, against 77% measured in a film (arXiv:2412.20531)."}, "notes": ["The mesh of phonons stands for a supercell 12 Å wide.", "The resistivity that is given without an axis is the inverse of the conductivity's mean over directions, any mean free path is a mean too, and each plasma energy a root mean square.", "Magnons and disorder of the spins are left out. They add to the resistivity and mix the two spins' currents, the more so the nearer the ordering temperature is, which isn't calculated here.", "A magnet's phonons are interpolated plainly, with no correction from the mesh for the Fermi surface, which can put λ a fifth or more off.", "These numbers are for spins that are held in order, which can itself make directions differ. If the real crystal orders only below 300 K, or not at all, then at 300 K its current isn't polarised, and any disordered moments may scatter more than the phonons do.", "It's in PBEsol since we don't run r²SCAN's linear response on magnets.", "The remaining notes are on the crystal's structure and ground state.", "r²SCAN puts the magnetic metals Cr, Fe and Co too low in energy beside many of their compounds, so one that has been made can seem unstable, most of all where that element is among its competing phases.", "r²SCAN can give a metal moments that are too large, or that the real one lacks, and can choose the wrong order."], "caution": "Some of these results are doubtful; see the notes after them.", "values": {"resistivity_300K_microohm_cm": 22, "resistivity_by_axis_300K_microohm_cm": {"a": 16, "c": 84}, "current_weighted_mean_free_path_300K_nm": 10, "size_of_the_currents_spin_polarisation_percent": 0, "carriers_by_spin": {"each": {"plasma_energy_eV": 2.2, "states_at_fermi_level_per_eV_per_atom": 0.16, "electron_phonon_coupling_lambda": 0.13, "transport_electron_phonon_coupling": 0.19}}}, "structure": {"cell": {"a": 2.949, "c": 14.02}, "sites": [["Co", "4e", 0, 0, 0.3981], ["Al", "2a", 0, 0, 0], ["Al", "4e", 0, 0, 0.1899]], "relaxed_in": "r²SCAN", "starting_structure": "a calculated one from the Alexandria database"}, "ground_state": {"method": "r²SCAN", "program": "dft", "energy_above_hull_meV_per_atom": 19, "magnetic_order": "antiferromagnetic", "kind_of_order_is_decided_in_this_method": false}, "notes_on_the_results": {"notes": ["The values aren't for the structure given, but for the one to which it relaxes again in PBEsol, where its volume is 0.8% smaller. The moments within its atoms' spheres are 40% below the ground state's.", "The two spins conduct alike along every direction, so the current isn't polarised.", "Any mean free path isn't scaled to the converged plasma energies, and its convergence wasn't checked. With an eighth of the points on the mesh for the Fermi surface, the resistivity differs by up to 8%. For a spin that carries much of the current, the density of states on the mesh for the Fermi surface is 3% below the converged one, so λ is probably about as much too low. The phonons' own mesh wasn't refined. At q = (0, 0, 0.5), q = (0.5, 0, 0.5) and q = (0.5, 0.5, 0.5) in the reciprocal axes of the cell that is given, where a distortion would double the magnetic cell, the phonons are merely interpolated, so an instability there could be missed.", "The remaining notes are on the crystal's structure and ground state.", "The magnetic order is undecided, since the lowest states are too close to rank with confidence."]}, "run_times": {"this_property": ["PBEsol single point, 2 runs (10 atoms, spin-polarised): 6 s (72 k-points) and 17 s (864 k-points) on 4 vCPUs (Intel Xeon).", "PBEsol relaxation (10 atoms, 324 k-points, spin-polarised, 6 steps): 8 s on 16 vCPUs (Intel Xeon).", "PBEsol DFPT electron–phonon coupling with its ground state and Boltzmann resistivity (10 atoms, 432 k-points, 16-point q-mesh, 8,192-point fine k- and q-mesh, spin-polarised): 17 min on 60 vCPUs (Intel Xeon).", "Together these used 17 vCPU-hours."]}}